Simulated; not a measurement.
{"material": "amorphous SiO₂/largely crystalline HfO₂ with an oxide layer of 75% Te and 25% Sr", "family": "dipole layers between amorphous silica and largely crystalline hafnia", "design": {"dopant": "Sr", "codopant": "Te", "share": 75}, "added_cations_1e14_per_cm2": {"Sr": 1.81, "Te": 5.44}, "method": "Learned potentials made this structure. NEP89 quenched the two films, and PET-MAD relaxed them, and then, with every mass set to 25 u, melted the middle of the stack at 5000 K, held it at 3200 K for 4.5 ps, cooled it to 1400 K in 9 ps and then to 100 K, and relaxed it. r²SCAN at 500 eV (PAW, Γ point, dipole correction) then relaxed it for up to 12 steps, towards 0.12 eV/Å. Atoms tagged 0 stayed where the potentials put them, and those tagged 2 moved as one body. The undoped stacks' and crystalline oxides' values were calculated beforehand in the DFT code, with the same PAW files. A threshold shift is the vacuum step of a blank, which is the same stack with a layer of HfO₂, less this stack's.", "check_against_measurements": "This method missed its check: for six elements, differences between mean shifts were 0.32 V off, where 0.25 was allowed and predicting no change gives 0.44. That supports a large change's direction, and not its size. The other quantities are unchecked. Measured with Sr alone, in other stacks: the most negative of five caps of unknown dose (Kirsch et al., Applied Physics Letters, 2008), whose shifts were 0.25 to 0.6 V in size (Sivasubramani et al., VLSI Symposium 2007). No measured shift was compared for Te.", "limits": "There is no silicon channel, gate metal or fixed charge, and the layer was put at the interface by hand. The potentials have no explicit long-range electrostatics. PET-MAD's energies favour large dipoles more than r²SCAN's do, so it probably exaggerates differences between layers. The slab's free faces can set its gap. The melt's height is fixed by an assumed volume for each oxide, which the added thickness mostly repeats.", "note": "This is one small glass. Its step scatters from glass to glass by 0.6 to 1.2 V, depending on the layer, so only the mean of many is a prediction. A state's shares are as the DFT code divides it among the atoms, and another division would give other shares.", "zero_of_the_shifts": "The blank only adds HfO₂ to HfO₂, which should shift nothing, yet its vacuum step lies 0.26 ± 0.05 V from that of the stack with no layer, for an unknown cause. So the zero of these shifts is unsure by about that much, and those from the blank were mostly more negative than the measured ones.", "threshold_shift_of_all_cells_V": {"mean": -0.873, "standard_error": 0.079, "cells": 127, "mean_from_the_stack_with_no_layer": -0.61}, "r2SCAN": {"vacuum_step_hafnia_less_silica_eV": -1.571, "slab_gap_eV": 2.901, "highest_filled_state_shares": {"O": 0.95, "Si": 0.04, "Hf": 0.0, "Te": 0.0, "Sr": 0.01}, "lowest_empty_state_shares": {"O": 0.48, "Si": 0.0, "Hf": 0.11, "Te": 0.4, "Sr": 0.0}, "threshold_shift_V": 0.305, "largest_force_left_eV_per_angstrom": 0.112, "dopants": {"Sr": {"effective_coordination_number": 5.66, "oxygen_bond_angstrom": 2.546, "share_of_its_oxygens_on_Si": 0.58, "share_of_its_oxygens_on_Hf": 0.33}, "Te": {"effective_coordination_number": 3.51, "oxygen_bond_angstrom": 1.952, "share_of_its_oxygens_on_Si": 0.36, "share_of_its_oxygens_on_Hf": 0.59}}, "Si_O_Si_bridges": 43, "oxygens_on_one_Si": 11, "O_O_bonds": 0}, "structure_from_the_learned_potentials": {"cell_angstrom": [10.5, 10.5, 30.0], "elements": "O O Si O O O O O O Si Si O Si Si Si O O O Si O O O Si O O O Si Si O O Si O O O Si O Si O O Si O O O O O Si O Si O Si Si O O Si Si Si O O O O O Si O O O O Si Si O O O O Hf O O Hf Hf O O Hf O O O Hf O O O O O O O O O Hf O O O Hf Hf O O Hf O Hf O O Hf O Hf O Hf O O O Hf O Hf Hf O O O O O Hf Hf O Hf Hf Hf Hf O O O O O O Hf O O O O Hf O O O O O Te Te O O Te O Te O O O O O O Sr Sr O O Te Te", "tags": "0111101110000010111110111110000101101110001000100110001101101110110101012112212111112221121122221122211112222121211112222211211211111122112222221111111111111111111111", "positions_angstrom": [[4.499, 5.243, 8.26], [1.793, 2.71, 10.134], [6.532, 6.907, 11.773], [2.562, 3.311, 14.871], [3.082, 9.372, 12.57], [5.368, 9.921, 8.09], [5.637, 1.921, 20.044], [9.304, 0.229, 9.992], [1.206, 6.401, 12.149], [0.792, 3.009, 8.911], [7.914, 2.068, 6.637], [8.447, 5.785, 8.77], [2.76, 0.124, 5.896], [0.438, 2.083, 6.126], [8.948, 6.683, 10.028], [2.792, 8.955, 5.483], [0.85, 3.943, 12.387], [7.759, 7.367, 10.822], [10.497, 5.335, 12.265], [9.672, 5.524, 10.909], [1.124, 9.63, 10.794], [0.823, 3.657, 5.742], [2.649, 9.13, 11.026], [5.99, 0.995, 10.089], [9.103, 7.823, 14.041], [7.854, 2.332, 11.153], [7.841, 5.284, 17.028], [3.788, 9.513, 8.284], [1.086, 4.467, 8.192], [6.609, 2.054, 5.632], [2.963, 7.455, 6.314], [5.766, 8.145, 12.305], [4.731, 3.863, 6.006], [5.52, 3.561, 10.171], [4.754, 4.983, 9.902], [4.02, 1.155, 5.478], [2.769, 6.312, 11.677], [9.398, 9.485, 12.189], [2.886, 7.557, 10.689], [8.201, 5.135, 7.313], [9.337, 1.757, 5.883], [6.716, 5.608, 6.744], [10.421, 1.682, 11.79], [8.079, 3.522, 7.341], [2.84, 0.066, 7.516], [6.01, 0.874, 8.506], [5.656, 6.042, 10.681], [5.057, 2.26, 6.164], [9.622, 5.495, 6.543], [9.27, 1.745, 10.607], [6.224, 2.335, 10.978], [3.342, 8.028, 7.791], [1.396, 0.926, 5.436], [5.08, 5.308, 6.731], [1.286, 2.549, 11.681], [8.247, 6.463, 14.212], [7.493, 1.018, 7.827], [2.578, 1.951, 12.461], [4.315, 1.529, 14.616], [1.676, 6.366, 6.33], [3.343, 5.033, 10.823], [9.304, 9.389, 13.8], [9.806, 2.883, 9.579], [4.261, 6.503, 5.933], [3.539, 9.814, 9.865], [9.874, 8.031, 9.815], [0.707, 5.04, 6.68], [10.027, 9.423, 10.692], [0.707, 1.94, 7.708], [7.897, 6.077, 18.443], [5.08, 1.998, 7.777], [5.509, 2.05, 12.385], [9.052, 4.634, 23.025], [5.441, 10.074, 20.918], [3.952, 10.206, 18.77], [3.8, 2.047, 24.13], [7.3, 2.048, 24.132], [7.25, 9.436, 19.144], [5.549, 5.996, 24.505], [1.781, 7.272, 17.929], [9.082, 4.942, 20.886], [8.634, 3.858, 17.257], [2.0, 2.272, 20.52], [9.406, 8.99, 19.034], [0.296, 8.771, 22.749], [9.053, 3.192, 24.554], [3.8, 8.77, 22.746], [0.12, 9.854, 14.605], [0.082, 0.165, 18.7], [3.804, 6.048, 22.547], [3.572, 2.326, 18.689], [0.333, 8.471, 17.283], [7.294, 8.769, 22.747], [9.045, 9.883, 23.032], [7.298, 6.05, 22.547], [9.046, 0.748, 24.505], [2.037, 5.165, 20.85], [0.154, 6.256, 20.48], [5.548, 9.886, 23.035], [7.305, 3.52, 22.739], [2.049, 3.19, 24.548], [0.313, 1.1, 20.475], [10.449, 2.954, 19.217], [1.932, 3.72, 19.067], [0.692, 7.967, 19.674], [0.3, 6.051, 22.545], [5.553, 4.636, 23.024], [5.549, 0.751, 24.511], [0.297, 7.293, 24.135], [2.239, 0.384, 16.394], [3.799, 7.294, 24.135], [1.711, 3.196, 17.189], [9.044, 8.438, 24.559], [5.653, 4.851, 20.861], [3.649, 0.841, 20.348], [3.418, 7.492, 19.141], [7.369, 6.175, 20.414], [0.298, 2.047, 24.129], [2.048, 5.994, 24.501], [3.802, 3.518, 22.737], [2.048, 0.748, 24.502], [0.296, 0.799, 22.546], [8.902, 7.459, 20.436], [5.25, 8.784, 19.035], [7.295, 7.294, 24.136], [5.218, 2.488, 16.865], [7.25, 0.573, 20.382], [2.048, 9.882, 23.03], [3.214, 2.068, 16.4], [4.013, 6.027, 20.434], [5.676, 7.309, 20.379], [9.171, 10.072, 20.821], [5.534, 7.891, 17.282], [1.991, 10.282, 20.932], [3.806, 0.799, 22.548], [2.048, 8.437, 24.558], [0.387, 10.34, 16.534], [8.655, 5.775, 15.714], [7.296, 0.8, 22.548], [0.3, 3.52, 22.735], [5.545, 8.441, 24.564], [2.052, 4.634, 23.024], [9.049, 5.996, 24.503], [5.551, 3.194, 24.55], [7.228, 5.976, 12.976], [8.023, 10.329, 14.375], [3.457, 6.518, 13.183], [3.898, 2.956, 13.463], [8.565, 3.196, 19.232], [6.919, 7.39, 15.027], [8.817, 2.008, 20.79], [5.306, 3.275, 18.591], [6.262, 5.187, 16.67], [7.919, 0.697, 16.212], [2.435, 6.993, 16.056], [4.297, 8.576, 14.909], [9.616, 5.412, 13.6], [3.782, 4.774, 18.844], [8.731, 9.693, 16.987], [7.883, 1.51, 18.485], [5.455, 10.136, 13.262], [0.101, 3.935, 15.518], [9.623, 1.513, 16.068], [0.881, 5.582, 18.59], [5.322, 6.792, 15.774], [2.643, 8.007, 14.236]]}, "structure_after_r2SCAN": {"cell_angstrom": [10.5, 10.5, 30.0], "elements": "O O Si O O O O O O Si Si O Si Si Si O O O Si O O O Si O O O Si Si O O Si O O O Si O Si O O Si O O O O O Si O Si O Si Si O O Si Si Si O O O O O Si O O O O Si Si O O O O Hf O O Hf Hf O O Hf O O O Hf O O O O O O O O O Hf O O O Hf Hf O O Hf O Hf O O Hf O Hf O Hf O O O Hf O Hf Hf O O O O O Hf Hf O Hf Hf Hf Hf O O O O O O Hf O O O O Hf O O O O O Te Te O O Te O Te O O O O O O Sr Sr O O Te Te", "tags": "0111101110000010111110111110000101101110001000100110001101101110110101012112212111112221121122221122211112222121211112222211211211111122112222221111111111111111111111", "positions_angstrom": [[4.499, 5.243, 8.26], [1.827, 2.666, 10.089], [6.584, 6.786, 11.769], [2.555, 3.094, 14.859], [3.098, 9.353, 12.516], [5.368, 9.921, 8.09], [5.565, 1.656, 19.873], [9.313, 0.233, 9.932], [1.252, 6.341, 12.256], [0.792, 3.009, 8.911], [7.914, 2.068, 6.637], [8.447, 5.785, 8.77], [2.76, 0.124, 5.896], [0.438, 2.083, 6.126], [9.032, 6.639, 10.009], [2.792, 8.955, 5.483], [0.945, 3.878, 12.345], [7.899, 7.224, 10.943], [10.564, 5.252, 12.22], [9.875, 5.49, 10.794], [1.11, 9.629, 10.746], [0.823, 3.657, 5.742], [2.621, 9.108, 10.993], [5.998, 0.996, 10.094], [9.142, 7.598, 13.848], [7.886, 2.312, 11.145], [7.696, 4.913, 16.786], [3.788, 9.513, 8.284], [1.086, 4.467, 8.192], [6.609, 2.054, 5.632], [2.963, 7.455, 6.314], [5.844, 8.029, 12.324], [4.731, 3.863, 6.006], [5.556, 3.561, 10.155], [4.778, 4.977, 9.886], [4.02, 1.155, 5.478], [2.788, 6.306, 11.681], [9.345, 9.408, 12.075], [2.799, 7.529, 10.654], [8.201, 5.135, 7.313], [9.337, 1.757, 5.883], [6.716, 5.608, 6.744], [10.457, 1.637, 11.758], [8.079, 3.522, 7.341], [2.84, 0.066, 7.516], [6.01, 0.874, 8.506], [5.719, 6.049, 10.59], [5.057, 2.26, 6.164], [9.622, 5.495, 6.543], [9.295, 1.728, 10.587], [6.258, 2.345, 10.97], [3.342, 8.028, 7.791], [1.396, 0.926, 5.436], [5.08, 5.308, 6.731], [1.342, 2.481, 11.634], [8.267, 6.261, 14.131], [7.493, 1.018, 7.827], [2.639, 1.871, 12.386], [4.296, 1.346, 14.487], [1.676, 6.366, 6.33], [3.392, 5.036, 10.832], [9.259, 9.183, 13.665], [9.817, 2.891, 9.586], [4.261, 6.503, 5.933], [3.546, 9.795, 9.864], [9.862, 8.029, 9.717], [0.707, 5.04, 6.68], [10.019, 9.406, 10.604], [0.707, 1.94, 7.708], [7.614, 5.607, 18.249], [5.08, 1.998, 7.777], [5.574, 2.079, 12.391], [8.94, 4.345, 22.822], [5.326, 9.787, 20.716], [3.887, 9.949, 18.549], [3.689, 1.758, 23.927], [7.189, 1.759, 23.929], [7.148, 9.143, 18.946], [5.438, 5.707, 24.302], [1.727, 7.014, 17.752], [8.962, 4.653, 20.69], [8.466, 3.481, 17.032], [1.896, 1.995, 20.328], [9.33, 8.709, 18.827], [0.185, 8.481, 22.546], [8.941, 2.902, 24.351], [3.688, 8.48, 22.543], [0.058, 9.662, 14.477], [0.026, -0.096, 18.527], [3.693, 5.759, 22.344], [3.5, 2.066, 18.538], [0.301, 8.23, 17.097], [7.183, 8.479, 22.544], [8.933, 9.593, 22.829], [7.187, 5.76, 22.344], [8.934, 0.459, 24.302], [1.92, 4.866, 20.653], [0.053, 5.936, 20.255], [5.436, 9.597, 22.832], [7.193, 3.23, 22.536], [1.938, 2.9, 24.345], [0.203, 0.842, 20.288], [10.333, 2.7, 19.051], [1.841, 3.412, 18.846], [0.598, 7.659, 19.496], [0.189, 5.761, 22.342], [5.441, 4.347, 22.82], [5.437, 0.462, 24.308], [0.185, 7.004, 23.932], [2.243, -0.002, 16.144], [3.687, 7.005, 23.932], [1.554, 2.664, 17.052], [8.933, 8.148, 24.356], [5.521, 4.55, 20.662], [3.545, 0.545, 20.151], [3.315, 7.249, 19.005], [7.233, 5.866, 20.206], [0.187, 1.757, 23.926], [1.936, 5.705, 24.298], [3.691, 3.229, 22.534], [1.937, 0.458, 24.299], [0.185, 0.51, 22.342], [8.78, 7.13, 20.099], [5.155, 8.489, 18.842], [7.183, 7.004, 23.933], [5.198, 2.095, 16.777], [7.155, 0.264, 20.182], [1.936, 9.592, 22.827], [3.184, 1.696, 16.276], [3.892, 5.74, 20.23], [5.566, 7.02, 20.202], [9.07, 9.767, 20.619], [5.473, 7.506, 17.156], [1.898, 9.998, 20.728], [3.694, 0.51, 22.345], [1.936, 8.148, 24.355], [0.355, 10.113, 16.393], [8.658, 5.51, 15.615], [7.184, 0.51, 22.345], [0.189, 3.23, 22.532], [5.434, 8.151, 24.361], [1.94, 4.344, 22.82], [8.937, 5.707, 24.3], [5.439, 2.904, 24.347], [7.163, 5.767, 12.962], [7.955, 10.076, 14.242], [3.513, 6.559, 13.144], [3.9, 2.862, 13.459], [8.455, 2.892, 19.042], [7.031, 7.231, 14.997], [8.714, 1.717, 20.607], [5.239, 2.986, 18.434], [6.176, 4.86, 16.226], [7.84, 0.404, 16.075], [2.529, 6.869, 15.934], [4.399, 8.541, 14.842], [9.576, 5.197, 13.476], [3.657, 4.518, 18.622], [8.679, 9.412, 16.828], [7.819, 1.183, 18.329], [5.469, 10.094, 13.057], [0.003, 3.586, 15.354], [9.525, 1.235, 15.931], [0.814, 5.291, 18.347], [5.359, 6.622, 15.514], [2.715, 8.025, 14.222]]}, "run_times": ["melt and quench of 2 cells with the learned potential PET-MAD, 64 runs (166 atoms): 2,461 to 4,590 s each on 4 vCPUs (AMD EPYC, Intel Xeon).", "r²SCAN relaxation, 128 runs (166 atoms): 135 to 1,340 s each on 16 vCPUs (AMD EPYC, Intel Xeon).", "HSE06 single point, 3 runs (166 atoms): 553 to 999 s each on 16 vCPUs (AMD EPYC, Intel Xeon)."]}